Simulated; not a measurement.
{"formula": "La3Pd8Ga3", "space_group": "C2/m", "property": "plasma frequency and Fermi velocity", "method": {"name": "r²SCAN", "program": "The DFT code and BoltzTraP2 26.3.1", "known_error": "In our tests on 28 metals, its plasma frequencies missed the measured ones by 13% in the median and were mostly too high, most of all in the magnets Fe and FeSn, at 1.7 and 2.6 times the measured."}, "notes": ["BoltzTraP2 interpolated the bands from 4591 irreducible k-points. The sums over the Fermi surface are at 300 K, without spin–orbit coupling. The plasma frequency is Drude's, unscreened. All electrons are taken to have one mean free path λ, which isn't calculated. Correlations that make electrons heavier are left out."], "structure": {"cell": {"a": 15.978, "b": 4.417, "c": 9.115, "beta": 123.15}, "sites": [["La", "2a", 0, 0, 0], ["La", "4i", 0.2947, 0, 0.326], ["Pd", "4i", 0.1177, 0, 0.3967], ["Pd", "4i", 0.1275, 0, 0.8355], ["Pd", "4i", 0.3488, 0, 0.7437], ["Pd", "4i", 0.4955, 0, 0.3254], ["Ga", "2c", 0, 0, 0.5], ["Ga", "4i", 0.3269, 0, 0.9982]], "relaxed_in": "r²SCAN", "starting_structure": "a calculated one from the Alexandria database"}, "values": {"plasma_frequency_eV": 3.12, "rms_fermi_velocity_1e5_m_per_s": 4.21, "resistivity_times_mean_free_path_1e-16_ohm_m2": 22.9, "lowest_plasma_frequency_eV": 2.61, "highest_plasma_frequency_eV": 3.74, "resistivity_times_mean_free_path_along_best_axis_1e-16_ohm_m2": 16.9, "resistivity_times_mean_free_path_along_worst_axis_1e-16_ohm_m2": 31.5}, "ground_state": {"method": "r²SCAN", "program": "dft", "energy_above_hull_meV_per_atom": 17, "magnetic_order": "none"}, "notes_on_the_results": {"notes": ["The plasma frequency is 3.74 eV along b, 2.89 at 8° from a and 2.61 at 8° from the normal to the ab plane, with a root mean square of 3.12. On their own k-mesh, these sums have 0.40 states per eV and atom at the Fermi level.", "The resistivity times λ is 16.9 × 10⁻¹⁶ Ω m² along b, 25.0 at 13° from a and 31.5 at 13° from the normal to the ab plane, with a harmonic mean of 22.9."]}, "run_times": {"this_property": ["r²SCAN single point with band energies, 15 runs (14 atoms, 189 k-points): from 19 s (bands at 85 k-points) to 81 s (bands at 320 k-points) on 16 vCPUs, summing to 12 min.", "BoltzTraP2, band interpolation and Boltzmann transport, 4 runs (14 atoms, 7 bands): from 3 s (85 irreducible k-points) to 14 s (1,566 irreducible k-points) on 4 vCPUs (AMD EPYC), summing to 26 s.", "BoltzTraP2, band interpolation and Boltzmann transport (14 atoms, 7 bands, 4,591 irreducible k-points): 52 s on 32 vCPUs (Intel Xeon).", "Together these used 3.8 vCPU-hours."]}}